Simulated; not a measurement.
{"formula": "TiTcCoGe", "space_group": "F-43m", "property": "orbital make-up of the electronic states", "method": {"name": "r²SCAN, with Löwdin's projections of the states", "program": "our DFT code", "known_error": "In our tests on 61 crystals, our DFT code and VASP agreed within 0.05 eV on a centre and 1 point on a share nine times in ten, but another choice of orbitals often changes a share by 10 to 60% of itself, and typically moves a centre by 0.1 eV, or by 0.3 for an early metal's d and 0.7 for a metal's p."}, "notes": ["Our DFT code projects the states on free atoms' orbitals, made orthogonal by Löwdin's method, and our own script averages over energy, so counts and shares are approximate.", "A shell's centre is the mean energy of the middle 80% of its filled states, over all its element's atoms, and its marks are the means around their 10% and 90% points. Its count includes its share of the bonds, so a formally empty shell has one too.", "Energies are from the valence-band top, and states are counted down to −12 eV, or −17 for Ti 3d, Ge 4s and Ge 4p. A shell may have gaps between its marks, so its centre is a mean and needn't be a level. Weight in a distant band can pull a mark far out, and the centre too.", "The shares of the highest filled and the lowest empty state are means over any states that are degenerate with them. Those within 0.3 eV can differ, since a flatter band nearby can outweigh that state.", "The rest of the states lies in shells that aren't named, such as most elements' outer s, or in no orbital, as between the atoms. Most metals' empty p shells aren't projected on, so their neighbours' counts and shares take in part of that weight.", "The remaining notes are on the crystal's structure and ground state.", "r²SCAN puts the magnetic metals Cr, Fe and Co too low in energy beside many of their compounds, so one that has been made can seem unstable, most of all where that element is among its competing phases.", "In an intermetallic compound, boride, carbide or silicide of a transition metal, the gap in r²SCAN can be too wide as well as too narrow."], "values": {"filled_shells": {"Ti 3d": {"electrons_per_atom": 2.9, "centre_eV": -2.71, "lower_mark_eV": -5.6, "upper_mark_eV": -1.2}, "Tc 4d": {"electrons_per_atom": 6.5, "centre_eV": -2.61, "lower_mark_eV": -5.3, "upper_mark_eV": -1.1}, "Co 3d": {"electrons_per_atom": 8.0, "centre_eV": -2.31, "lower_mark_eV": -3.9, "upper_mark_eV": -1.2}, "Ge 4s": {"electrons_per_atom": 1.3, "centre_eV": -10.36, "lower_mark_eV": -11.1, "upper_mark_eV": -6.5}, "Ge 4p": {"electrons_per_atom": 3.0, "centre_eV": -4.78, "lower_mark_eV": -6.4, "upper_mark_eV": -2.3}}, "shares_within_0.3_eV_of_the_valence_band_top_percent": {"Ti 3d": 35, "Co 3d": 34, "Tc 4d": 20, "Ge 4p": 3, "the rest": 9}, "shares_within_0.3_eV_of_the_conduction_band_bottom_percent": {"Co 3d": 50, "Ti 3d": 24, "Tc 4d": 16, "Ge 4p": 5, "the rest": 4}, "shares_of_the_highest_filled_state_percent": {"Ti 3d": 45, "Co 3d": 27, "Tc 4d": 15, "Ge 4p": 1, "the rest": 11}, "shares_of_the_lowest_empty_state_percent": {"Co 3d": 63, "Tc 4d": 27, "Ti 3d": 10}}, "structure": {"cell": {"a": 5.943}, "sites": [["Ti", "4a", 0, 0, 0], ["Tc", "4c", 0.25, 0.25, 0.25], ["Co", "4d", 0.75, 0.75, 0.75], ["Ge", "4b", 0.5, 0.5, 0.5]], "relaxed_in": "r²SCAN", "starting_structure": "a calculated one from the Open Quantum Materials Database"}, "ground_state": {"method": "r²SCAN", "program": "our DFT code", "energy_above_hull_meV_per_atom": 69, "magnetic_order": "none"}, "run_times": {"this_property": ["Our DFT code, r²SCAN single point with density of states (4 atoms, 9×9×9 k-mesh, 16×16×16 k-mesh for the density of states): 15 s on 4 vCPUs (Intel Xeon)."]}}